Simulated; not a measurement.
{"formula": "Si", "space_group": "C2/m", "property": "spin–orbit splittings at the band edges", "method": {"name": "r²SCAN with spin–orbit coupling", "program": "our DFT code", "known_error": "In our tests on 11 semiconductors with no atom heavier than tellurium, r²SCAN's split-off energies were typically 5% under the measured ones (in Carrier and Wei, arXiv:cond-mat/0403409), while its gaps are usually too narrow, and its spin splittings have had only one test against measurement (Sakano et al., arXiv:1205.3005)."}, "notes": ["The bands, and so the gap, were made self-consistent with spin–orbit coupling, with no atom moved.", "The crystal has an inversion, which with time reversal keeps every level twofold, so no band's spins are split.", "Coordinates of k are in the reciprocal axes of the conventional cell."], "caution": "The crystal's structure or ground state is in some doubt; see the notes after the results.", "structure": {"cell": {"a": 10.725, "b": 3.84, "c": 6.544, "beta": 106.13}, "sites": [["Si", "4i", 0.0174, 0, 0.1843], ["Si", "4i", 0.2381, 0, 0.3899], ["Si", "4i", 0.4395, 0, 0.3165]], "relaxed_in": "r²SCAN", "starting_structure": "a calculated one from the Open Quantum Materials Database"}, "values": {"r²SCAN_gap_without_the_coupling_eV": 0.82, "r²SCAN_gap_with_the_coupling_eV": 0.82, "valence_top_at": "zone-boundary point k = (1, 0, −0.5)", "conduction_bottom_at": "near k = (0.75, 0, 0.08)", "valence_spin_splitting_meV": 0, "valence_spin_splitting_coefficient_α_eV_Å": 0, "conduction_spin_splitting_meV": 0, "conduction_spin_splitting_coefficient_α_eV_Å": 0}, "measured": ["Measured on Si (phase not stated): band gap 1.12 eV (indirect, intrinsic).", "Measured on Si (cubic, Fd-3m): band gap 1.12 eV (298 K).", "Measured on Si (phase not stated): band gap 1.12 eV (298 K, indirect, bulk)."], "ground_state": {"method": "r²SCAN", "program": "our DFT code", "energy_above_hull_meV_per_atom": 99, "magnetic_order": "none"}, "repeats": [{"of": "a study of the band edges with spin–orbit coupling", "report": ["VASP calculated the crystal again in r²SCAN with spin–orbit coupling, self-consistently and with no atom moved. VASP's levels were taken at the k-points of our DFT code's edges. The bands without the coupling are our DFT code's.", "Band gap with the coupling: 0.83 eV, indirect, from the zone-boundary point k = (1, 0, −0.5) to a point near k = (0.75, 0, 0.08). At the valence edge's k-point the direct gap is only 35 meV wider. Here k is in the reciprocal axes of the conventional cell.", "Without the coupling, neither edge is a threefold level that lies clear of the other bands, so no split-off energy is given.", "The crystal has an inversion, which with time reversal keeps every level twofold, so no band's spins are split."]}], "notes_on_the_results": {"notes": ["Without the coupling, neither edge is a threefold level that lies clear of the other bands, so no split-off energy is given.", "The remaining notes are on the crystal's structure and ground state.", "Another structure of this formula, a measured one (COD 4104917) in space group Fd-3m, lies 99 meV per atom below the crystal.", "At its size, the gap in r²SCAN is typically 20 to 40% too narrow, by our tests, and can be under half the real one."]}, "run_times": {"this_property": ["Our DFT code, r²SCAN+SOC single point with band energies (6 atoms, 120 k-points, with a search for the band edges over many further k-points): 6 s on 16 vCPUs (Intel Xeon)."]}}